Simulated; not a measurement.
{"material": "amorphous Ge₂₉Si₂₄Sb₁₆Te₃₁", "nominal_atomic_percent": {"Ge": 29.0, "Sb": 16.0, "Si": 24.0, "Te": 31.0}, "how_its_cells_were_made": "A learned potential (a NEP) cooled 6 melts of about 100 atoms (starting temperature 1200 K) at 0.7 K/ps, under 0.3 GPa, and another, PET-MAD, annealed them. VASP, in r²SCAN+rVV10 without spin, then relaxed each glass's atoms and volume at 0 K. The melts were cooled under a load, which was chosen to bring six trial glasses near their measured densities. So fast a quench leaves more disorder than a real glass has, and the composition may really crystallise or unmix.", "cells": 6, "density": {"method": "The volume that VASP's r²SCAN+rVV10 gave after the learned potential's quench.", "known_error": "It was about 4% under the measured density in 32 chalcogenide glasses and films.", "g_per_cm3": 4.99}, "thermal_conductivity": {"method": "Calculated by the harmonic theory of Allen and Feldman, in r²SCAN+rVV10 without spin, by our plane-wave PAW DFT code. That relaxed each cell's atoms again at its volume, to 0.003 eV/Å, and found its force constants by perturbation theory, at 300 eV and Γ. They were interpolated to 4×4×4 wavevectors. The long-ranged forces of the Born charges are left out in every cell, and the levels there are smeared by 0.05 eV. A mode's diffusivity sums its couplings to the others by the heat flux, and we gave that sum's delta function a Gaussian's standard deviation of 0.42 to 0.44 meV, which is four spacings of the lower half of the modes. The modes have Bose–Einstein statistics, and the structure is frozen at every temperature. Anharmonicity, the long free paths of sound waves, any electrons' heat and a film's interfaces are left out.", "known_error": "It usually reads low, and it failed its check on changes. For about 35 chalcogenide glasses and films at room temperature, it gave a median of about 0.75 of the measured value, and 0.6 to 1.15 for eight in ten. Most bulk selenides read about 0.7, as did Ge₂Sb₂Te₅, the best-measured film, while one laboratory's films and two Te-rich glasses mostly read high. It followed the changes among bulk Ge–Ga–Se glasses, but among like tellurides it did worse than assuming none. Other temperatures are unchecked, and many such glasses soften or crystallise below 600 K.", "numerical_tests": "In tests on about ten chalcogenide cells, another k-point moved the value at 300 K by up to 4%, and the recommended 500 eV by about 1% at most. Leaving out the Born charges' forces lowered it by 2 to 6%. VASP's force constants, with our own sum, gave 7% more in one cell. Twice the atoms moved GeSe₂'s by −1 ± 3%.", "at_300_k_w_per_m_k": 0.165, "its_standard_error_over_the_cells": 0.003, "by_cell_at_300_k_w_per_m_k": {"1": 0.156, "2": 0.161, "3": 0.16, "4": 0.173, "5": 0.173, "6": 0.169}, "thermal_diffusivity_at_300_k_mm2_per_s": 0.124, "by_temperature_w_per_m_k": {"100 K": 0.149, "150 K": 0.158, "200 K": 0.162, "250 K": 0.164, "300 K": 0.165, "400 K": 0.166, "500 K": 0.167, "600 K": 0.167}, "notes_on_the_results": {"cautions": ["Cell 4: Its response to a field was very uneven, or off by over 10% by the program's estimate, so it was run again without the field."]}}, "minimum_thermal_conductivity": {"method": "Cahill and Pohl's formula, for comparison, with the speeds of sound from Voigt's averages of VASP's r²SCAN+rVV10 elastic constants. For those a learned potential proposed how the ions follow a strain.", "known_error": "It reads high. For about 35 chalcogenides, the value at 300 K was a median 1.3 times the measured one, and 1.1 to 2.1 for eight in ten. Such cells' Young's moduli average about 14% under the measured ones, so the speeds are probably a little low.", "longitudinal_and_transverse_speeds_km_per_s": [3.13, 1.78], "at_300_k_w_per_m_k": 0.39, "at_high_temperature_w_per_m_k": 0.4}, "thermodynamics": {"method": "Our harmonic sums over the same r²SCAN+rVV10 modes of our DFT code, at constant volume.", "known_error": "They weren't checked against measurements. They leave out anharmonicity, expansion, the glass transition and the configurational entropy.", "heat_capacity_j_per_g_k": {"100 K": 0.188, "150 K": 0.226, "200 K": 0.247, "250 K": 0.259, "300 K": 0.267, "400 K": 0.275, "500 K": 0.279, "600 K": 0.282}, "vibrational_entropy_at_300_k_j_per_k_and_mole_of_atoms": 38.7, "zero_point_energy_mev_per_atom": 30.8}, "vibrations": {"method": "Our sums over the same harmonic r²SCAN+rVV10 modes and Allen–Feldman diffusivities of our DFT code, with the cells pooled. A participation ratio is 1 where all atoms share a mode's energy equally.", "known_error": "They weren't checked against measurements. In four cells of various glasses, VASP's wavenumbers agreed within about 5 cm⁻¹ (root mean square). So small a cell describes the lowest band poorly, and overstates a localised mode's participation ratio.", "columns": ["per cent of the modes", "their mean diffusivity in mm²/s", "per cent of the conductivity at 300 K", "their mean participation ratio at Γ"], "by_wavenumber_per_cm": {"0 to 50": [13.0, 0.337, 37.9, 0.3], "50 to 100": [28.4, 0.181, 44.2, 0.38], "100 to 150": [13.9, 0.084, 9.9, 0.26], "150 to 200": [14.2, 0.041, 4.8, 0.16], "200 to 250": [8.5, 0.023, 1.6, 0.11], "250 to 300": [3.6, 0.011, 0.3, 0.07], "300 to 350": [7.0, 0.014, 0.7, 0.06], "350 to 400": [6.3, 0.012, 0.5, 0.06], "400 to 450": [2.5, 0.003, 0.0, 0.05], "450 to 500": [2.5, 0.005, 0.1, 0.05], "500 to 550": [0.2, 0.001, 0.0, 0.03]}}, "run_times": ["r²SCAN+rVV10 relaxation, perturbation theory and Allen–Feldman sums in our DFT code, 6 runs (100 atoms): 730 to 853 s each on 16 vCPUs (AMD EPYC, Intel Xeon).", "r²SCAN+rVV10 relaxation, perturbation theory with a field and Allen–Feldman sums in our DFT code (100 atoms): 770 s on 16 vCPUs (AMD EPYC)."]}